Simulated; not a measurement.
{"formula": "Ti2AuGa", "space_group": "Cmmm", "property": "plasma frequency and Fermi velocity", "method": {"name": "r²SCAN", "program": "The DFT code and BoltzTraP2 26.3.1", "known_error": "In our tests on 28 metals, its plasma frequencies missed the measured ones by 13% in the median and were mostly too high, most of all in the magnets Fe and FeSn, at 1.7 and 2.6 times the measured."}, "notes": ["BoltzTraP2 interpolated the bands from 944 irreducible k-points. The sums over the Fermi surface are at 300 K, without spin–orbit coupling. The plasma frequency is Drude's, unscreened. All electrons are taken to have one mean free path λ, which isn't calculated. Correlations that make electrons heavier are left out.", "These are the figures of the magnetic order that is given, and can change much with that order.", "The remaining notes are on the crystal's structure and ground state.", "r²SCAN can give a metal moments that are too large, or that the real one lacks, and can choose the wrong order."], "caution": "The crystal's structure or ground state is in some doubt; see the notes after the results.", "values": {"plasma_frequency_eV": 3.14, "rms_fermi_velocity_1e5_m_per_s": 3.42, "resistivity_times_mean_free_path_1e-16_ohm_m2": 18.9, "lowest_plasma_frequency_eV": 2.69, "highest_plasma_frequency_eV": 3.82, "resistivity_times_mean_free_path_along_best_axis_1e-16_ohm_m2": 13.4, "resistivity_times_mean_free_path_along_worst_axis_1e-16_ohm_m2": 24.8}, "structure": {"cell": {"a": 5.677, "b": 7.894, "c": 2.911}, "sites": [["Ti", "4e", 0.25, 0.25, 0], ["Au", "2c", 0.5, 0, 0.5], ["Ga", "2d", 0, 0, 0.5]], "relaxed_in": "r²SCAN", "starting_structure": "a calculated one from the Alexandria database"}, "ground_state": {"method": "r²SCAN", "program": "dft", "energy_above_hull_meV_per_atom": 9, "magnetic_order": "antiferromagnetic", "kind_of_order_is_decided_in_this_method": false}, "notes_on_the_results": {"notes": ["The plasma frequency is 3.82 eV along c, 2.77 along a and 2.69 along b, with a root mean square of 3.14. On their own k-mesh, these sums have 0.52 states per eV and atom at the Fermi level.", "The resistivity times λ is 13.4 × 10⁻¹⁶ Ω m² along c, 22.9 along a and 24.8 along b, with a harmonic mean of 18.9.", "The remaining notes are on the crystal's structure and ground state.", "The magnetic order is undecided, since the lowest states are too close to rank with confidence.", "In its magnetic order, a distortion shifts atoms by up to 0.02 Å, which is averaged out in the structure that is given."]}, "run_times": {"this_property": ["r²SCAN single point with band energies, 8 runs (16 atoms, 768 k-points, spin-polarised): from 53 s (bands at 156 k-points) to 3.4 min (bands at 472 k-points) on 16 vCPUs, summing to 15 min.", "BoltzTraP2, band interpolation and Boltzmann transport, 4 runs (16 atoms): from 6 s (20 bands, 66 irreducible k-points) to 8 s (22 bands, 944 irreducible k-points) on 4 vCPUs (AMD EPYC), summing to 27 s.", "Together these used 4.0 vCPU-hours."]}}